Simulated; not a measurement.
{"formula": "ZrO2", "space_group": "Pca2_1", "property": "band gap under pressure", "method": {"name": "r²SCAN, from cells of slightly less and more volume with the shape and atoms relaxed, at 0 K", "program": "dft", "known_error": "In our tests of r²SCAN on nine mostly stiff crystals without moments, the gap's dE/d ln V was on average 1.0 eV from the measured one and its dE/dP 7 meV per GPa, though a soft crystal's error per GPa can be many times that."}, "notes": ["The remaining notes are on the crystal's structure and ground state.", "The gap in r²SCAN is typically 20 to 30% too narrow, by our tests."], "caution": "Some of these results are doubtful; see the notes after them.", "values": {"gap_slope_with_pressure_meV_per_GPa": null, "gap_slope_with_log_volume_eV": null, "least_direct_gap_slope_with_log_volume_eV": -0.84, "hydrostatic_bulk_modulus_GPa": 205}, "measured": ["Measured on ZrO2 (P21/c): bulk modulus 187 GPa (single crystal, average of single-crystal elastic constants from Brillouin scattering).", "Measured on ZrO2 (P21/c): bulk modulus 159 GPa (powder, 298 K, synchrotron X-ray diffraction under hydrostatic pressure)."], "structure": {"cell": {"a": 5.287, "b": 5.073, "c": 5.098}, "sites": [["Zr", "4a", 0.0306, 0.2335, 0], ["O", "4a", 0.1341, 0.4322, 0.3584], ["O", "4a", 0.2294, 0.9636, 0.7512]], "relaxed_in": "r²SCAN", "starting_structure": "a calculated one from the Materials Project"}, "ground_state": {"method": "r²SCAN", "program": "dft", "energy_above_hull_meV_per_atom": 17, "band_gap_eV": 4.4, "magnetic_order": "none"}, "notes_on_the_results": {"notes": ["With 2% less and more volume (steps of 0.02 in ln V), and the shape and atoms relaxed, the pressure changes by +4.33 and −3.86 GPa, which is a bulk modulus of 205 GPa. Each 1% of volume changes a by 0.37%, b by 0.29% and c by 0.35%.", "The r²SCAN gap changes by +48 meV when squeezed and by −38 meV when stretched. Those make no single slope, as the bottom of the conduction bands moves to another k-point when squeezed. The squeezed side alone gives a dE/d ln V of −2.42 eV and the stretched side −1.91, and neither counts as a result.", "The least direct gap changes by +19 meV when squeezed and by −15 meV when stretched, so its dE/d ln V is −0.84 eV and its dE/dP is 4.1 meV per GPa.", "A slope of under 1 eV in the volume is within the method's error, so even its sign is unsure.", "The remaining notes are on the crystal's structure and ground state.", "The crystal lies 17 meV per atom above another structure of this formula, a measured one (COD 2300296) in space group P2_1/c."]}, "run_times": {"this_property": ["r²SCAN relaxation in a fixed cell, 8 runs (12 atoms, 300 k-points): from 11 s (1 step) to 40 s (6 steps) on 16 vCPUs, summing to 3.0 min.", "r²SCAN single point with band energies, 3 runs (12 atoms): from 9 s (72 k-points, bands at 37 k-points) to 10 s (96 k-points, bands at 37 k-points) on 4 vCPUs (AMD EPYC), summing to 28 s.", "Together these used 49 vCPU-minutes."]}}